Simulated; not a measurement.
{"compound": "Zr(hmds)(C5H5)Cl2", "formula": "C11H23Cl2NSi2Zr", "g_per_mol": 387.6, "ligands_with_charges_guessed_from_their_bond_lengths": {"hmds": "C[Si](C)(C)[N-][Si](C)(C)C, bound by 1 N in the start", "C5H5": "c1cc[cH-]c1, bound by 5 C in the start", "Cl": "[Cl-], bound by 1 Cl in the start"}, "crystal": "This packing is hypothetical. The start is the measured structure of Ti(hmds)(C5H5)Cl2 (Laurent and Legros, 1993, doi:10.1107/S0108270192007315; COD 2001884), with its Ti replaced by Zr. A real crystal of the compound, if there is one, may pack or join in another way, which would probably make it less volatile. As it's used here, it's in P-1 and is made of molecules, with 2 C11H23Cl2NSi2Zr in a primitive cell.", "method": "Plane-wave PAW DFT in VASP 6.6.1, at 520 eV, without spin–orbit coupling. rev-vdW-DF2 relaxed the crystal, with its cell and in its starting symmetry unless a mode at Γ proved clearly unstable, and the free molecule. r²SCAN-D4, r²SCAN+rVV10 and, in all but the dearest crystals, PBE0-D4 are single points on those structures. The compound is taken to stay this crystal and to evaporate whole: melting, other crystal forms, the loss of a ligand and decomposition weren't calculated, so a value doesn't show that it can be sublimed. Each molecule is in a cube that keeps it over 9 Å from its images, with a dipole correction. The crystal's k-mesh is 3×2×1 for its energies, in a primitive cell of 6.8×8.9×14.3 Å. PBE0's exact exchange is cut off at 7 Å in both phases. No larger or smaller molecule was tried in the vapour. Its vibrations weren't calculated, so it has no vapour pressure, and the crystal's stability is untested.", "known_errors": ["In a check against measurements, rev-vdW-DF2 met our marks for enthalpies and temperatures, but missed our mark for changes between like compounds. They're mostly halides, carbonyls, cyclopentadienyls and β-diketonates, with no amide or alkoxide. Some vibrations, single points and gases' shapes were redone after its first scores.", "On 69 measured crystals the enthalpy's mean error was 13% in rev-vdW-DF2, 13% in r²SCAN-D4, 19% in r²SCAN+rVV10 and 11% in PBE0-D4, with biases of +8%, +3%, +17% and +3%. Part of that is the measurements', as two of one compound differ by 13% on average, in the 39 that have several. In rev-vdW-DF2 the change between 92 like pairs was off by 14 kJ/mol (81% of its mean size), with the right sign in 40 of the 53 changes of 10 kJ/mol or more.", "On 29, the kelvins at which a measured pressure is reached were off by 8%, 12%, 8% and 12%, in that order of methods, and the pressures by a mean 1.0, 1.6, 1.0 and 1.7 powers of ten. For the 16 metal-organics, hypothetical packings included, log10 of the calculated pressure over the measured one averaged +1.2, +1.9, +0.1 and +2.4, and 9 M(acac)3's entropies of sublimation were 12 to 20% too high, which r²SCAN+rVV10's high enthalpies offset.", "Hypothetical packings were off by 24% in 25 enthalpies and 15% in 6 temperatures, in rev-vdW-DF2. The worst temperature, ZrBr4's, was off by -44%.", "A second DFT program, our DFT code, repeated 44 early crystals' static energies on the same structures. It differed by a mean 1.5% in r²SCAN+rVV10, but was always lower in rev-vdW-DF2: by 4 to 7% for compounds with carbon, and by up to 18% for halides.", "In small crystals, 680 eV (six tested) or finer grids (five) moved the static energies by 0.6% at most. Another 3 Å on the least vacuum and the mesh's least repeat (eleven) moved them by up to 0.3%, or 2% in SbI3. A larger cell for the vibrations moved six crystals' entropies by up to 1.6%, and their lowest optical modes by up to 7%, but in 39 whose first cell had forces of over 0.04 eV/Å it moved the entropy by up to 6%, and in 17 of those a low mode by 10 to 58%. ", "For a random 30 early molecules of over 35 atoms, a longer search of the gas's shapes, from another seed, gained at most 0.6 kJ/mol (0.3% of the static energy). "], "spin": {"net_unpaired_electrons": "0", "about": "No other spin of the crystal's own molecule was calculated."}, "sublimation": [{"change": "Zr(hmds)(C5H5)Cl2, crystal → Zr(hmds)(C5H5)Cl2, gas", "static_energy_kJ_per_mol": {"rev-vdW-DF2": 122.6, "r²SCAN-D4": 105.6, "r²SCAN+rVV10": 123.4, "PBE0-D4": 105.8, "range": "17.8 kJ/mol, 16% of their mean size"}, "enthalpy_at_298_K_kJ_per_mol_guessed_as_2RT_less": {"rev-vdW-DF2": 117.6, "r²SCAN-D4": 100.6, "r²SCAN+rVV10": 118.5, "PBE0-D4": 100.8, "range": "17.9 kJ/mol, 16% of their mean size"}}], "parts_of_the_first_static_energy_kJ_per_mol": {"parting_the_rigid_molecules_in_rev-vdW-DF2": 127.2, "their_relaxing_in_the_gas_in_rev-vdW-DF2": -4.7, "the_D4_term_of_r²SCAN-D4": 67.8, "the_D4_term_of_PBE0-D4": 113.9}, "in_rev-vdW-DF2": {"mean_bonds_Å": {"relaxed_crystal": {"Zr–Cl": 2.412, "Zr–N": 2.042, "Zr–C": 2.528}, "gas": {"Zr–Cl": 2.388, "Zr–N": 2.052, "Zr–C": 2.538}}, "crystal": {"density_g_per_cm3": 1.52, "short_contacts_between_molecules_Å": {"C···C": 3.24, "Cl···H": 2.79, "H···H": 2.25}, "space_group": "P-1", "hall_symbol": "-P 1", "cell_Å_and_degrees": [6.803, 8.908, 14.294, 82.844, 86.295, 80.538], "fractional_sites": "Zr 0.1063 0.2031 0.6708; Cl 0.9200 0.0007 0.7330; Cl 0.8413 0.3865 0.6006; Si 0.3143 0.1842 0.8750; Si 0.1367 0.5036 0.7848; N 0.1879 0.3016 0.7809; C 0.1413 0.1891 0.9831; C 0.5611 0.2433 0.8947; C 0.3806 0.9787 0.8497; C 0.2714 0.5699 0.8794; C 0.2236 0.6047 0.6698; C 0.8628 0.5667 0.8105; C 0.3838 0.0112 0.6116; C 0.2423 0.0332 0.5402; C 0.4592 0.1507 0.6124; C 0.2274 0.1865 0.4977; C 0.3607 0.2597 0.5426; H 0.0078 0.1396 0.9711; H 0.0900 0.3067 0.0002; H 0.2127 0.1228 0.0458; H 0.5518 0.3247 0.9473; H 0.6259 0.2954 0.8282; H 0.6677 0.1407 0.9188; H 0.2583 0.9292 0.8251; H 0.4245 0.9111 0.9173; H 0.5108 0.9619 0.8000; H 0.2501 0.5088 0.9503; H 0.2082 0.6914 0.8831; H 0.4325 0.5637 0.8627; H 0.1549 0.5774 0.6076; H 0.3872 0.5765 0.6592; H 0.1852 0.7295 0.6724; H 0.7693 0.5402 0.7567; H 0.8334 0.6915 0.8138; H 0.8159 0.5096 0.8794; H 0.4286 0.9046 0.6566; H 0.1599 0.9464 0.5226; H 0.5719 0.1706 0.6579; H 0.1299 0.2404 0.4414; H 0.3825 0.3787 0.5263"}, "gas": {"Zr(hmds)(C5H5)Cl2": {"search": "The learned potential OrbMol-v2 relaxed 24 shaken starts, with any groups turned, and no other isomer tried. DFT relaxed the shape that it has in the crystal's start, and the potential's lowest. They ended within 0.3 kJ/mol. One ring was then turned halfway to its next atom and it was relaxed again, which gained under 0.3 kJ/mol, if anything.", "ligand_atoms_at_bonding_distance": "Zr has 5 C and 2 Cl and 1 N", "dipole_D": 3.45, "structure_Å": "Zr 0.481 -0.593 0.596; Cl 2.600 0.357 1.162; Cl -0.593 -0.566 2.727; Si 0.271 1.473 -2.003; Si -2.144 1.310 -0.130; N -0.513 0.759 -0.585; C 0.506 3.317 -1.717; C -0.690 1.143 -3.593; C 1.981 0.748 -2.334; C -3.073 2.177 -1.524; C -3.229 -0.166 0.310; C -2.021 2.531 1.292; C 1.686 -2.378 -0.716; C 1.592 -2.908 0.601; C 0.373 -2.289 -1.251; C 0.225 -3.131 0.886; C -0.533 -2.740 -0.253; H 1.169 3.483 -0.852; H -0.440 3.844 -1.520; H 0.974 3.787 -2.597; H -1.536 1.825 -3.747; H -1.081 0.112 -3.616; H -0.010 1.256 -4.453; H 2.675 0.798 -1.485; H 2.411 1.357 -3.148; H 1.945 -0.288 -2.704; H -2.560 3.059 -1.934; H -4.028 2.526 -1.095; H -3.314 1.497 -2.354; H -2.861 -0.754 1.161; H -3.339 -0.834 -0.561; H -4.237 0.199 0.571; H -1.522 2.097 2.170; H -3.025 2.866 1.602; H -1.450 3.422 0.983; H 2.607 -2.084 -1.216; H 2.425 -3.063 1.284; H 0.101 -1.922 -2.238; H -0.182 -3.495 1.826; H -1.617 -2.770 -0.340"}}}, "run_times": ["r²SCAN single point on a molecule, to choose its spin, in VASP (40 atoms): 71 s on 16 vCPUs (AMD EPYC).", "rev-vdW-DF2 relaxation of a crystal and its cell in VASP (80 atoms): 858 s on 16 vCPUs (AMD EPYC).", "single points on a crystal, up to r²SCAN+rVV10, in VASP (80 atoms): 402 s on 16 vCPUs (Intel Xeon).", "single points on a crystal, up to PBE0, in VASP (80 atoms): 1,581 s on 16 vCPUs (AMD EPYC).", "rev-vdW-DF2 single point on a molecule in its crystal's shape, in VASP (40 atoms): 106 s on 16 vCPUs (AMD EPYC).", "a search of a molecule's shapes, with the learned potential OrbMol-v2 (40 atoms): 135 s on 8 vCPUs (AMD EPYC).", "rev-vdW-DF2 relaxation of a molecule in VASP, 3 runs (40 atoms): 883 to 1,077 s each on 16 vCPUs (AMD EPYC, Intel Xeon).", "single points on a molecule, up to r²SCAN+rVV10, in VASP (40 atoms): 416 s on 16 vCPUs (AMD EPYC).", "single points on a molecule, up to PBE0, in VASP (40 atoms): 155 s on 16 vCPUs (AMD EPYC)."]}